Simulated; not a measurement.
{"formula": "TiNb(PO4)3", "space_group": "R3c", "property": "Bader charges", "method": {"name": "r²SCAN, with Bader's analysis of the density", "program": "our DFT code", "known_error": "In our tests on over 100 crystals, our DFT code's and VASP's mean charges of an element differed by 0.01 e in the median, and by about 0.3 e at most, in perchlorates, where our DFT code's match a calculation with all the electrons."}, "notes": ["Sites are numbered by element in the order of the structure's list, and are given only where an element's atoms differ by 0.05 e or more.", "A Bader charge is not an oxidation state: in a salt it's usually smaller, and in an alloy it also counts how the atoms share the space.", "Our own script averages the atoms' charges, and gives any maximum of the density on a bond between two like atoms of a non-metal or metalloid to those atoms.", "The remaining notes are on the crystal's structure and ground state.", "In a wide-gap oxide of Ti, V, Nb, Ta, Mo or W, the gap in r²SCAN is typically 0 to 15% below the measured edge of absorption, by our tests."], "values": {"mean_charges_e": {"Ti": 2.5, "Nb": 3.04, "P": 3.92, "O": -1.44}, "charges_of_unlike_sites_e": {"O1": -1.41, "O2": -1.47, "O3": -1.45, "O4": -1.44}, "mean_basin_volumes_Å3": {"Ti": 6.7, "Nb": 8.8, "P": 2.8, "O": 16.3}}, "structure": {"cell": {"a": 8.625, "c": 22.028}, "sites": [["Ti", "6a", 0, 0, 0.0001], ["Nb", "6a", 0, 0, 0.2186], ["P", "18b", 0.0078, 0.2852, 0.1079], ["O", "18b", 0.0283, 0.2015, 0.7666], ["O", "18b", 0.0336, 0.1981, 0.0522], ["O", "18b", 0.1647, 0.4705, 0.8313], ["O", "18b", 0.1697, 0.4694, 0.1175]], "relaxed_in": "r²SCAN", "starting_structure": "a calculated one from the Materials Project"}, "ground_state": {"method": "r²SCAN", "program": "our DFT code", "energy_above_hull_meV_per_atom": 0, "magnetic_order": "none"}, "notes_on_the_results": {"notes": ["The basins leave out 7% of the cell, where the density is under 0.001 electrons per bohr³."]}, "run_times": {"this_property": ["Our DFT code, r²SCAN single point with Bader charges (34 atoms, 108 k-points): 24 s on 16 vCPUs (AMD EPYC)."]}}